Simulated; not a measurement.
{"material": "amorphous Zr₆₄Si₃₆", "nominal_atomic_percent": {"Si": 36.0, "Zr": 64.0}, "how_its_cells_were_made": "The learned potential PET-MAD-S 1.6 cooled 6 melts of about 100 atoms (starting temperature 2600 to 2800 K) at 28 to 31 K/ps, with its pressure corrected to DFT's, to 45% of their starting temperature, and then to 300 K in a few ps. VASP, in r²SCAN at one k-point, without spin, then relaxed each glass's atoms and volume at 0 K. So fast a quench leaves more disorder than a real glass has, and the composition may really crystallise or unmix.", "cell": "Number 2 of 6. One cell's values scatter about the glass's.", "atoms_in_the_cell": {"Si": 36, "Zr": 64}, "structure": {"method": "A learned potential's quench, relaxed in r²SCAN by VASP.", "cubic_cell_side_angstrom": 12.573, "positions_angstrom": {"Si": [[7.74, 9.83, 3.33], [2.01, 10.72, 10.87], [4.18, 12.15, 1.9], [7.44, 5.54, 12.54], [6.71, 3.07, 8.57], [0.69, 9.21, 2.79], [11.77, 2.43, 6.59], [10.99, 8.03, 9.76], [4.89, 5.98, 4.54], [2.04, 4.1, 0.06], [9.63, 6.0, 9.97], [7.09, 7.76, 6.89], [10.37, 10.69, 0.46], [8.83, 10.8, 8.08], [1.22, 5.66, 3.71], [8.21, 12.46, 6.08], [12.44, 6.31, 7.27], [0.0, 1.49, 8.8], [10.17, 7.28, 4.73], [10.71, 0.69, 9.96], [5.34, 9.38, 9.66], [1.22, 0.46, 4.06], [4.71, 3.29, 10.17], [2.46, 12.53, 12.53], [8.9, 4.97, 4.92], [3.95, 7.78, 0.78], [1.07, 10.18, 6.68], [2.78, 8.53, 6.29], [11.39, 1.82, 1.17], [6.59, 0.43, 11.69], [4.28, 3.76, 5.22], [4.23, 12.49, 6.48], [11.39, 6.69, 0.74], [5.99, 3.7, 1.27], [7.98, 1.5, 4.12], [7.7, 8.16, 1.63]], "Zr": [[11.92, 11.0, 4.77], [6.15, 1.79, 6.22], [6.63, 3.88, 3.88], [6.58, 1.06, 1.8], [9.27, 5.88, 2.27], [7.16, 2.96, 11.41], [7.34, 10.84, 10.41], [9.33, 0.71, 12.29], [2.71, 5.11, 9.89], [5.78, 6.34, 2.05], [3.64, 2.93, 7.66], [5.19, 0.69, 9.2], [1.52, 6.76, 0.97], [1.21, 8.02, 8.62], [12.41, 9.06, 12.01], [12.34, 4.31, 1.84], [4.24, 1.97, 0.0], [6.92, 5.59, 9.81], [10.23, 10.63, 10.32], [10.34, 8.9, 2.55], [5.27, 9.61, 2.25], [4.59, 5.31, 12.09], [5.26, 8.74, 5.22], [12.44, 12.27, 11.89], [12.3, 5.85, 10.82], [1.55, 1.76, 1.7], [9.93, 4.37, 12.14], [2.8, 10.77, 4.39], [6.44, 5.08, 6.69], [3.07, 8.17, 10.88], [9.37, 12.0, 3.09], [12.37, 11.7, 2.08], [8.8, 9.66, 5.68], [6.21, 8.11, 11.86], [3.85, 1.36, 4.02], [8.22, 8.38, 9.13], [2.4, 10.02, 0.98], [10.7, 12.56, 7.21], [4.54, 7.39, 8.17], [9.63, 6.37, 7.24], [3.26, 10.6, 8.31], [7.7, 10.78, 0.78], [2.56, 5.79, 6.14], [11.15, 9.24, 7.42], [12.47, 2.76, 11.3], [9.01, 2.73, 6.37], [3.42, 4.34, 2.56], [0.75, 3.96, 8.18], [9.35, 7.91, 12.0], [4.64, 11.12, 11.81], [8.87, 2.98, 1.96], [1.5, 3.12, 4.87], [10.2, 3.31, 9.13], [11.6, 4.81, 5.26], [3.02, 7.74, 3.45], [0.26, 11.32, 8.99], [1.48, 0.5, 6.71], [11.36, 1.68, 3.98], [7.53, 7.16, 4.25], [0.21, 7.92, 5.11], [8.19, 0.78, 8.92], [6.23, 10.73, 7.39], [6.18, 11.77, 4.32], [2.37, 1.13, 10.07]]}}, "density": {"method": "The volume that VASP's r²SCAN gave after the learned potential's quench.", "known_error": "Against 31 measured amorphous metals it was 3% high on average, and its root-mean-square error in a change was 9%.", "g_per_cm3": 5.72}, "resistivity": {"method": "Calculated by the Kubo–Greenwood formula, in r²SCAN without spin, by our plane-wave PAW DFT code, at 500 eV on a shifted 3×3×3 mesh. The formula's delta function is broadened to a half-width of 0.1 eV at 1/e of its height. The conductivity is averaged over the axes. The structure is VASP's relaxed one, with no thermal motion, so the temperature enters only by the Fermi function. Spin–orbit coupling, localisation beyond the cell, and a real sample's impurities, voids and surfaces are left out.", "known_error": "It narrowly missed our bar on 93 measured amorphous metals with under 40% of Mn, Fe and Co. It was about 10% low on average, and the root-mean-square error of the logarithm was 26% (32% among films), against 53% for one constant. By a split made afterwards, the 71 that are based on transition metals give 21% against 28%, with 83% of clearly different pairs in the right order, where our bar is 85%. All ten that measure over 300 µΩ cm came out at 0.4 to 0.7 of that. Only one of the 93 held nitrogen, and none was a boride or phosphide of an early transition metal.", "at_300_k_microohm_cm": 216.0, "at_other_broadenings_microohm_cm": {"0.05 eV": 209.0, "0.2 eV": 216.0, "0.4 eV": 200.0}, "notes_on_the_results": {"cautions": ["The ten checked alloys that were calculated at over 200 µΩ cm came out at 0.5 to 1.4 of their measured values, and mostly too low."]}}, "density_of_states": {"method": "Our sums over the same levels, in r²SCAN without spin, by our plane-wave PAW DFT code, each broadened by exp(−x²/s²) with s = 0.15 eV, and counting both spins.", "known_error": "It wasn't checked against measurements. A measured Sommerfeld coefficient is larger than the bare one, by the electrons' coupling to vibrations and spins.", "at_the_fermi_level_per_ev_and_atom": 0.68}, "run_times": ["r²SCAN ground state and Kubo–Greenwood sums in our DFT code (100 atoms): 206 s on 16 vCPUs (AMD EPYC)."]}